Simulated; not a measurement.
{"formula": "Pd6Sn2Te", "space_group": "P-62m", "property": "Bader charges", "method": {"name": "r²SCAN, with Bader's analysis of the density", "program": "our DFT code", "known_error": "In our tests on over 100 crystals, our DFT code's and VASP's mean charges of an element differed by 0.01 e in the median, and by about 0.3 e at most, in perchlorates, where our DFT code's match a calculation with all the electrons."}, "notes": ["A Bader charge is not an oxidation state: in a salt it's usually smaller, and in an alloy it also counts how the atoms share the space.", "Our own script averages the atoms' charges, and gives any maximum of the density on a bond between two like atoms of a non-metal or metalloid to those atoms.", "Electrons between the atoms, as in an electride, count as an atom's unless the density has a maximum there.", "The values leave out spin–orbit coupling."], "values": {"mean_charges_e": {"Pd": -0.27, "Sn": 0.68, "Te": 0.25}, "mean_basin_volumes_Å3": {"Pd": 17.3, "Sn": 16.7, "Te": 18.9}}, "structure": {"cell": {"a": 7.463, "c": 3.233}, "sites": [["Pd", "3f", 0.2953, 0, 0], ["Pd", "3g", 0.6244, 0, 0.5], ["Sn", "2c", "1/3", "2/3", 0], ["Te", "1b", 0, 0, 0.5]], "relaxed_in": "r²SCAN", "starting_structure": "a calculated one from the Alexandria database"}, "ground_state": {"method": "r²SCAN", "program": "our DFT code", "energy_above_hull_meV_per_atom": 66, "magnetic_order": "none"}, "run_times": {"this_property": ["Our DFT code, r²SCAN single point with Bader charges (9 atoms, 735 k-points): 30 s on 4 vCPUs (AMD EPYC)."]}}